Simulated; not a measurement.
{"formula": "Sc5RuAl4", "space_group": "P4/mmm", "property": "optical response and colour of a metal", "method": {"name": "r²SCAN", "program": "dft", "known_error": "In our tests on 21 metals, its reflectance near 633 nm missed the measured one by 4 percentage points in the median, but by 19 to 28 in copper, TiN and AuAl₂, and in an earlier test by 38 in VN."}, "notes": ["The spectrum is that of independent particles, without local fields or spin–orbit coupling. The free electrons' damping isn't calculated, but taken as 0.1 eV. The transitions between bands are smeared by 0.1 eV, and their lifetimes, which would smooth peaks and dips, are left out.", "A reflectance is a flat surface's at normal incidence, and the colour is that of its mirror reflection in daylight. They and ε are means over polarisations. The film is free-standing and has that mean ε, and the sunlight is AM1.5G. The sphere is far smaller than the wavelength, and a value for a range is a mean over photon energy.", "The lowest plasmon is taken as the first energy at which ε₁ rises through zero with an ε₂ under 2, or under 5 if that zero is sharp. The strongest peak of energy loss can lie far higher. Over 8 eV ε₁ often grazes zero, so the plasmon can be many eV wide, and another zero could have counted. Its energy hasn't been tested against measurement."], "values": {"unscreened_plasma_energy_of_free_electrons_eV": 3.19, "least_unscreened_plasma_energy_over_polarisations_eV": 2.99, "polarisation_of_plasmon_and_onset": "none, as they are those of the mean ε", "lowest_plasmon_eV": 14.17, "interband_onset_eV": null, "reflectance_percent": {"450 nm": 51, "550 nm": 57, "633 nm": 59, "650 nm": 59}, "permittivity_at_633_nm": {"ε1": 2.3, "ε2": 30}, "interband_ε2": {"0.5 eV": 15, "0.75 eV": 13, "1 eV": 20, "1.25 eV": 25, "1.5 eV": 29, "2 eV": 29, "3 eV": 17, "5 eV": 6.9}, "colour_CIELAB": {"L*": 80, "a*": 0, "b*": 4, "C*": 5}, "sunlight_absorbed_by_an_opaque_piece_percent": 45, "daylight_through_a_10_nm_film_percent": 19, "width_of_hyperbolic_range_eV": 0.0, "absorption_of_a_small_sphere_in_water_um2_per_um3": {"400 to 700 nm": 13, "700 to 1350 nm": 3.3}, "mean_interband_ε2_from_800_to_2500_nm": 20}, "structure": {"cell": {"a": 3.321, "c": 16.874}, "sites": [["Sc", "1a", 0, 0, 0], ["Sc", "2g", 0, 0, 0.2061], ["Sc", "2g", 0, 0, 0.4117], ["Ru", "1d", 0.5, 0.5, 0.5], ["Al", "2h", 0.5, 0.5, 0.103], ["Al", "2h", 0.5, 0.5, 0.3094]], "relaxed_in": "r²SCAN", "starting_structure": "a calculated one from the Alexandria database"}, "ground_state": {"method": "r²SCAN", "program": "dft", "energy_above_hull_meV_per_atom": 6, "magnetic_order": "none"}, "notes_on_the_results": {"notes": ["The free electrons' plasma energy is 3.19 eV (3.3 across c and 3.0 along c). The mean ε₁ first rises through zero at 0.63 eV, but with an ε₂ of 15 that is too damped to count as a plasmon. The lowest zero that is sharp, or has little loss, is the plasmon at 14.17 eV.", "Up to 8 eV, the mean ε₂ of the transitions between bands has a local peak of 33 at 1.7 eV. It is already over 1 at 0.3 eV, the lowest energy that is looked at, so no onset is given. A clear window, in which it stays under 1 just above the plasmon, is looked for only where the plasmon lies under 5 eV.", "At 633 nm, depending on the polarisation, it reflects 60% across c and 55% along c, a contrast of 5 points.", "The absorption of a small sphere of it in water has no strong, clear peak between 0.5 and 5 eV, but rises to 76 μm² per μm³ by 5 eV. The sphere's plasmon needs ε₁ near −3.5 and a small ε₂.", "From 2.01 eV to 2.26 eV, ε₁ is negative for one polarisation and positive for another, and that is the widest of several such stretches. But to count as hyperbolic it has to be larger in size than ε₂ in both, and no such range is 0.05 eV wide. Within that stretch it comes nearest at 2.10 eV, where ε is −2.5 + 27i across c and 2.1 + 25i along c."]}, "run_times": {"this_property": ["r²SCAN single point with independent-particle optics (10 atoms, 324 k-points, 162-point k-mesh for the optics, 128 bands, k·p interpolation between the k-points): 73 s on 4 vCPUs (AMD EPYC)."]}}